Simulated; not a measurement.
{"formula": "Pt2AuB2", "space_group": "I4/mmm", "property": "orbital make-up of the electronic states", "method": {"name": "r²SCAN, with Löwdin's projections of the states", "program": "our DFT code", "known_error": "In our tests on 61 crystals, our DFT code and VASP agreed within 0.05 eV on a centre and 1 point on a share nine times in ten, but another choice of orbitals often changes a share by 10 to 60% of itself, and typically moves a centre by 0.1 eV, or by 0.3 for an early metal's d and 0.7 for a metal's p."}, "notes": ["Our DFT code projects the states on free atoms' orbitals, made orthogonal by Löwdin's method, and our own script averages over energy, so counts and shares are approximate.", "A shell's centre is the mean energy of the middle 80% of its filled states, over all its element's atoms, and its marks are the means around their 10% and 90% points. Its count includes its share of the bonds, so a formally empty shell has one too.", "Energies are from the Fermi level, and states are counted down to −12 eV, or −17 for B 2p. A shell may have gaps between its marks, so its centre is a mean and needn't be a level. Weight in a distant band can pull a mark far out, and the centre too.", "Densities of states are of both spins, and are converged to about 5%, except beside narrow peaks and in dips. Those at the Fermi level are averaged over about 0.1 eV, so beside a steep edge they take in its tail.", "These states are calculated without spin–orbit coupling, which would split Au 5d and Pt 5d."], "caution": "Some of these results are doubtful; see the notes after them.", "structure": {"cell": {"a": 3.179, "c": 12.72}, "sites": [["Pt", "4e", 0, 0, 0.3605], ["Au", "2a", 0, 0, 0], ["B", "4d", 0, 0.5, 0.25]], "relaxed_in": "r²SCAN", "starting_structure": "a calculated one from the Alexandria database"}, "values": {"filled_shells": {"Pt 5d": {"electrons_per_atom": 8.7, "centre_eV": -4.78, "lower_mark_eV": -7.6, "upper_mark_eV": -2.3}, "Au 5d": {"electrons_per_atom": 9.7, "centre_eV": -4.46, "lower_mark_eV": -6.4, "upper_mark_eV": -2.6}, "B 2p": {"electrons_per_atom": 2.3, "centre_eV": -5.83, "lower_mark_eV": -10.3, "upper_mark_eV": -1.6}}, "states_at_the_fermi_level_per_eV_per_atom": 0.22, "mean_states_per_eV_per_atom_in_ranges_from_the_fermi_level": {"−1.5 to 0 eV": 0.19, "−0.3 to 0 eV": 0.25, "0 to 0.3 eV": 0.22, "0 to 1.5 eV": 0.26}, "shares_at_the_fermi_level_percent": {"B 2p": 28, "Pt 5d": 27, "Au 5d": 6, "the rest": 40}, "states_at_the_fermi_level_per_eV_per_atom_of_its_element": {"Pt 5d": 0.15, "Au 5d": 0.062, "B 2p": 0.15}}, "ground_state": {"method": "r²SCAN", "program": "our DFT code", "energy_above_hull_meV_per_atom": 15, "magnetic_order": "none"}, "notes_on_the_results": {"notes": ["Within 1.5 eV of the Fermi level the density of states, per eV and atom and averaged over about 0.1 eV, is highest (0.41) at the lower end of that range. Within 1.5 eV of the Fermi level it is lowest (0.086) at −1.00 eV.", "The rest of the states lies in shells that aren't named, such as most elements' outer s, or in no orbital, as between the atoms. At the Fermi level it is so large that the named shells are a poor description. Most metals' empty p shells aren't projected on, so their neighbours' counts and shares take in part of that weight."]}, "run_times": {"this_property": ["Our DFT code, r²SCAN single point with density of states (5 atoms, 12×12×12 k-mesh, 21×21×21 k-mesh for the density of states): 11 s on 16 vCPUs (AMD EPYC)."]}}